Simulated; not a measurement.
{"material": "Cu(001) on In₂O₃(11−20) (corundum structure)", "family": "metal films on oxides and halides", "design": {"metal": "Cu(001)", "substrate": "rh-In2O3(11-20)"}, "interface": "Cu(001) on In₂O₃(11−20) (corundum structure)", "metal_structure": "fcc", "model": "A clean film on a clean face, at 0 K. It is strained to a common cell with at least six of its atoms to a layer, and never to a smaller one or a multiple of that, even where the two lattices match, so it usually meets the face at many different sites. The work of adhesion is the work to part them, or twice the metal's surface energy if that is less. The contact angle follows from it by the Young–Dupré equation.", "method": "r²SCAN+rVV10 with PAW at 450 eV, in the DFT code. The learned potential PET-MAD searched for the face's reconstruction and the film's placing, and DFT relaxed the lowest that it found, with the ceramic's lower half held and the film's outer layers rigid. There is no dipole correction. Each material's crystal and surface energy, and an insulator's band edges, were calculated once beforehand, and aren't among this design's timed runs.", "check_against_measurements": {"summary": "The work of adhesion was compared with published wetting, mostly read at second hand (Harding 1970, Ogino 1973, Li 1992, Gladkikh 2015, and others). Nearly all is of liquid drops, whose works were divided by 0.78, the median ratio of the liquids' measured tensions to the calculated surface energies. On 46 pairs, changes were 0.73 J/m² off, against 0.84 for predicting none, but changes of substrate alone were no better than predicting none, and Fe, Co and Ni on silica came out about 1 J/m² too low. So the least change is supported only for a change of metal. A single contact angle, fitted to all pairs, does better, at 0.60. Pairs that reacted in the laboratory were left out, though some are allowed here, such as Ti on MgO. The angle was not scored, and the height and the barrier are unchecked. Three pairs that were found later, on Y₂O₃ and BaTiO₃, were missed by 0.4 to 0.6 J/m², and leave those figures nearly as they are. Only 16 of the listed crystals were compared, so the rest are unchecked, as are films of Sb, Bi and compounds.", "properties": {"work of adhesion": {"bar": "missed, with an error in a change of 0.73 J/m² where at most 0.45 was allowed, and 73% of signs right where 80% were needed", "least_change_taken_as_resolved": "0.8 J/m²"}}, "failed": {"a work of adhesion's change between two substrates": "an error in a change of 0.68 J/m², against a bar of 0.45 and 0.60 for predicting no change"}}, "warnings": ["A barrier below about 1 eV may be no barrier at all, since r²SCAN's Fermi level stops near its own conduction edge, which lies up to 0.8 eV below HSE06's."], "caution": "Some of these results are doubtful; see the notes after them.", "work_of_adhesion_J_per_m2": 1.72, "work_to_part_J_per_m2": 1.72, "work_to_part_before_sides_relax_J_per_m2": 2.26, "work_to_part_by_PET_MAD_J_per_m2": 1.35, "given_back_as_sides_relax_J_per_m2": {"film": 0.06, "ceramic": 0.48}, "contact_angle_degrees": 99, "metal_surface_energy_J_per_m2": 2.02, "ceramic_surface_energy_mean_of_both_faces_J_per_m2": 1.7, "first_layer_above_highest_ceramic_atom_angstrom": 1.53, "first_layer_to_nearest_ceramic_atom": {"Cu–O": {"least_angstrom": 1.96, "mean_angstrom": 2.43, "film_atoms": 7, "film_atoms_near_the_least": 4, "near_means_within_angstrom": 0.35}, "Cu–In": {"least_angstrom": 2.63, "mean_angstrom": 3.0, "film_atoms": 7, "film_atoms_near_the_least": 3, "near_means_within_angstrom": 0.35}}, "in_the_top_angstrom_of_a_cell_of_the_bare_face": "3 O and 4 In", "area_angstrom2": 46.0, "film_principal_strains": [0.058, -0.0209], "angle_as_laid_between_film_shortest_in_plane_bond_and_face_shortest_repeat_degrees": 25.4, "k_mesh": [5, 3, 1], "electron_barrier_with_HSE06_edges_eV": -0.47, "ceramic_HSE06_gap_on_its_mesh_eV": 2.8, "barrier_range_over_the_middle_atoms_eV": 0.6, "barrier_definition": "The bulk's HSE06 conduction edge, lined up on the electrostatic potential at the slab's middle atoms, less the slab's r²SCAN+rVV10 Fermi level. The range is the span of those atoms' line-ups. That span is between single sites of a thin, relaxed slab, and isn't the mean's error. In 173 test designs the innermost atoms alone moved the mean by at most about 0.25 eV.", "bulk_HSE06_and_r2SCAN_edges_seconds_on_16_CPUs": 55, "structure_relaxed_by_PET_MAD": {"cell_angstrom": [[0.397, 5.765, 0.0], [-7.975, 0.0, 0.0], [0.0, 0.0, 25.527]], "elements": ["O", "O", "O", "In", "In", "In", "In", "O", "O", "O", "O", "O", "O", "In", "In", "In", "In", "O", "O", "O", "O", "O", "O", "In", "In", "In", "In", "O", "O", "O", "Cu", "Cu", "Cu", "Cu", "Cu", "Cu", "Cu", "Cu", "Cu", "Cu", "Cu", "Cu", "Cu", "Cu", "Cu", "Cu", "Cu", "Cu", "Cu", "Cu", "Cu", "Cu", "Cu", "Cu", "Cu", "Cu", "Cu", "Cu"], "positions_angstrom": [[-2.66, 5.707, 5.5], [-4.689, 2.638, 5.596], [-7.332, 3.884, 5.654], [-2.963, 1.767, 6.477], [-0.889, 4.919, 6.415], [-4.387, 4.58, 6.22], [-6.691, 2.103, 6.447], [-2.661, 3.71, 7.247], [-0.776, 1.328, 6.888], [-5.852, 0.238, 7.271], [-5.773, 2.942, 8.182], [-0.498, 4.892, 8.562], [-3.111, 0.86, 8.458], [-6.526, 4.527, 9.194], [-5.04, 1.238, 9.194], [-1.052, 1.238, 9.194], [-2.538, 4.527, 9.194], [-7.067, 0.91, 9.853], [-4.465, 4.868, 10.003], [-1.758, 2.847, 10.281], [-1.604, 5.681, 10.984], [-4.835, 1.822, 11.314], [-6.835, 4.341, 11.362], [-2.905, 1.227, 12.339], [-0.866, 3.857, 11.932], [-4.752, 3.861, 11.873], [-6.77, 0.806, 11.92], [-2.862, 3.406, 12.745], [-0.267, 1.94, 12.809], [-5.48, -0.276, 13.186], [-4.821, 8.479, 14.835], [-3.799, 6.096, 14.601], [-2.465, 9.294, 14.71], [-7.187, 7.779, 14.676], [-5.813, 10.879, 14.752], [-9.46, 6.758, 14.754], [-8.134, 10.178, 14.788], [-4.112, 10.158, 16.482], [-3.151, 7.642, 16.464], [-2.213, 5.181, 16.474], [-6.476, 9.306, 16.489], [-5.504, 6.827, 16.467], [-8.813, 8.483, 16.485], [-7.809, 6.041, 16.47], [-4.812, 8.487, 18.247], [-3.843, 6.016, 18.247], [-2.476, 9.31, 18.247], [-7.147, 7.663, 18.247], [-5.781, 10.957, 18.247], [-9.483, 6.84, 18.247], [-8.116, 10.134, 18.247], [-4.129, 10.134, 20.027], [-3.16, 7.663, 20.027], [-2.19, 5.193, 20.027], [-6.464, 9.31, 20.027], [-5.495, 6.84, 20.027], [-8.8, 8.487, 20.027], [-7.83, 6.016, 20.027]]}, "structure_relaxed_by_DFT": {"cell_angstrom": [[0.397, 5.765, 0.0], [-7.975, 0.0, 0.0], [0.0, 0.0, 25.527]], "elements": ["O", "O", "O", "In", "In", "In", "In", "O", "O", "O", "O", "O", "O", "In", "In", "In", "In", "O", "O", "O", "O", "O", "O", "In", "In", "In", "In", "O", "O", "O", "Cu", "Cu", "Cu", "Cu", "Cu", "Cu", "Cu", "Cu", "Cu", "Cu", "Cu", "Cu", "Cu", "Cu", "Cu", "Cu", "Cu", "Cu", "Cu", "Cu", "Cu", "Cu", "Cu", "Cu", "Cu", "Cu", "Cu", "Cu"], "positions_angstrom": [[-2.66, 5.707, 5.5], [-4.689, 2.638, 5.596], [-7.332, 3.884, 5.654], [-2.963, 1.767, 6.477], [-0.889, 4.919, 6.415], [-4.387, 4.58, 6.22], [-6.691, 2.103, 6.447], [-2.661, 3.71, 7.247], [-0.776, 1.328, 6.888], [-5.852, 0.238, 7.271], [-5.773, 2.942, 8.182], [-0.498, 4.892, 8.562], [-3.111, 0.86, 8.458], [-6.526, 4.527, 9.194], [-5.04, 1.238, 9.194], [-1.052, 1.238, 9.194], [-2.538, 4.527, 9.194], [-7.066, 0.912, 9.84], [-4.467, 4.862, 9.991], [-1.749, 2.853, 10.268], [-1.606, 5.687, 10.953], [-4.83, 1.815, 11.298], [-6.838, 4.338, 11.344], [-2.89, 1.241, 12.31], [-0.868, 3.874, 11.941], [-4.767, 3.857, 11.871], [-6.776, 0.812, 11.914], [-2.871, 3.404, 12.712], [-0.307, 1.924, 12.771], [-5.482, -0.266, 13.168], [-4.83, 8.479, 14.79], [-3.813, 6.113, 14.586], [-2.466, 9.293, 14.678], [-7.193, 7.791, 14.637], [-5.816, 10.86, 14.724], [-9.456, 6.749, 14.723], [-8.136, 10.187, 14.76], [-4.115, 10.151, 16.435], [-3.158, 7.648, 16.422], [-2.213, 5.179, 16.441], [-6.478, 9.299, 16.452], [-5.508, 6.825, 16.417], [-8.82, 8.482, 16.44], [-7.817, 6.044, 16.434], [-4.817, 8.484, 18.192], [-3.848, 6.014, 18.192], [-2.482, 9.308, 18.192], [-7.152, 7.661, 18.192], [-5.786, 10.955, 18.192], [-9.488, 6.837, 18.192], [-8.122, 10.131, 18.192], [-4.134, 10.132, 19.972], [-3.165, 7.661, 19.972], [-2.196, 5.19, 19.972], [-6.469, 9.308, 19.972], [-5.5, 6.837, 19.972], [-8.805, 8.484, 19.972], [-7.836, 6.014, 19.972]]}, "notes_on_the_results": {"known_limit": "The size of a negative barrier is unsure. Such a value says only that this method finds no barrier, with r²SCAN+rVV10's Fermi level above even HSE06's bulk conduction edge. Electrons can then enter the ceramic and bend its bands over 1 to 3 nm, so the value depends on the depth at which it's read, which here is the middle of a thin slab. On TiO₂ and titanates, and less so on NaTaO₃ and WO₃, a negative value may come more from the line-up than from bending, as it depends on which atoms place the edge. Which atoms place the edge correctly wasn't established.", "warnings": ["The ceramic's top, from which the height is taken, is at its highest O, and 0.30 Å above the bare face's. Of the atoms in its outer 1 Å, 1 of 3 O has risen by 0.30 Å and 1 of 4 In has risen by 0.17 Å. The rest have kept their heights within 0.1 Å."]}, "run_times": ["search of a film's placings with PET-MAD (58 atoms): 83 s on 16 vCPUs (AMD EPYC).", "r²SCAN+rVV10 relaxation of a slab, 5 runs (28 to 58 atoms): 32 to 322 s each on 16 vCPUs (AMD EPYC, Intel Xeon).", "r²SCAN+rVV10 levels of a slab (58 atoms): 34 s on 16 vCPUs (AMD EPYC)."]}